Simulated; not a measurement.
{"formula": "BaSrMgSi2O7", "space_group": "P2_1", "property": "Raman spectrum", "method": {"name": "harmonic modes at Γ, from force constants, Born charges and Raman tensors by perturbation theory in r²SCAN, with Placzek's formula for a powder's areas at 532 nm and 300 K, off resonance", "program": "The DFT code, with our own scripts for the modes, their symmetries and their areas", "known_error": "In our tests on 40 insulators, half of 110 measured Raman lines were met within 1.4%, and nine in ten within 7%; the line of largest area was the one that is measured strongest in 8 of 10 crystals (whose spectra we took from memory), and no efficiency was set against a measured one."}, "notes": ["Strongest means of largest area. Widths aren't calculated, and a narrow line may stand taller.", "Only a few kinds of bond are examined in naming a mode's motion, so it may also stretch others.", "Stability away from Γ wasn't calculated.", "The remaining notes are on the crystal's structure and ground state.", "The gap in r²SCAN is typically 20 to 30% too narrow, by our tests."], "structure": {"cell": {"a": 5.275, "b": 8.122, "c": 8.126, "beta": 90.91}, "sites": [["Ba", "2a", 0.0131, 0, 0.0881], ["Sr", "2a", 0.0042, 0.6662, 0.4162], ["Mg", "2a", 0.4979, 0.8335, 0.747], ["Si", "2a", 0.4446, 0.4708, 0.6016], ["Si", "2a", 0.4562, 0.1952, 0.8767], ["O", "2a", 0.2397, 0.6911, 0.1273], ["O", "2a", 0.2513, 0.9727, 0.4045], ["O", "2a", 0.2953, 0.4111, 0.4347], ["O", "2a", 0.3109, 0.0274, 0.8189], ["O", "2a", 0.3122, 0.642, 0.6613], ["O", "2a", 0.3357, 0.2551, 0.0503], ["O", "2a", 0.3492, 0.3333, 0.7404]], "relaxed_in": "r²SCAN", "starting_structure": "a calculated one from the Materials Project"}, "values": {"lines_allowed_by_symmetry": 69, "strongest_line_cm-1": 895, "strongest_line_percent_of_area": 28, "strongest_line_efficiency_1e-9_per_cm_per_sr": 21, "total_efficiency_1e-9_per_cm_per_sr": 77, "lines": [{"frequency_cm-1": 70, "symmetry": "A", "area_percent_of_strongest": 13, "kinetic_energy_and_motion": "Ba 60%, Sr 33%"}, {"frequency_cm-1": 82, "symmetry": "A", "area_percent_of_strongest": 2, "kinetic_energy_and_motion": "Ba 49%, Sr 23%, O 21%"}, {"frequency_cm-1": 87, "symmetry": "B", "area_percent_of_strongest": "<1", "kinetic_energy_and_motion": "Ba 37%, Sr 30%, O 24%"}, {"frequency_cm-1": 99, "symmetry": "A", "area_percent_of_strongest": 3, "kinetic_energy_and_motion": "Ba 55%, Sr 32%"}, {"frequency_cm-1": 102, "symmetry": "B", "area_percent_of_strongest": "<1", "kinetic_energy_and_motion": "Sr 45%, Ba 31%, O 21%"}, {"frequency_cm-1": 109, "symmetry": "B", "area_percent_of_strongest": "<1", "kinetic_energy_and_motion": "Ba 66%, Sr 20%"}, {"frequency_cm-1": 122, "symmetry": "A", "area_percent_of_strongest": 3, "kinetic_energy_and_motion": "Sr 60%, Ba 24%"}, {"frequency_cm-1": 128, "symmetry": "A", "area_percent_of_strongest": 2, "kinetic_energy_and_motion": "Ba 43%, O 25%, Sr 19%"}, {"frequency_cm-1": 134, "symmetry": "B", "area_percent_of_strongest": 2, "kinetic_energy_and_motion": "O 43%, Sr 19%, Ba 16%"}, {"frequency_cm-1": 134, "symmetry": "A", "area_percent_of_strongest": 2, "kinetic_energy_and_motion": "Sr 46%, O 31%"}, {"frequency_cm-1": 152, "symmetry": "A", "area_percent_of_strongest": 13, "kinetic_energy_and_motion": "O 75%, Si 17%"}, {"frequency_cm-1": 154, "symmetry": "B", "area_percent_of_strongest": "<1", "kinetic_energy_and_motion": "Sr 49%, O 24%, Ba 17%"}, {"frequency_cm-1": 162, "symmetry": "B", "area_percent_of_strongest": "<1", "kinetic_energy_and_motion": "O 40%, Ba 28%"}, {"frequency_cm-1": 167, "symmetry": "A", "area_percent_of_strongest": 1, "kinetic_energy_and_motion": "O 42%, Sr 27%, Si 19%"}, {"frequency_cm-1": 167, "symmetry": "B", "area_percent_of_strongest": "<1", "kinetic_energy_and_motion": "O 60%, Sr 18%, Si 15%; turns Si₂O₇ groups"}, {"frequency_cm-1": 188, "symmetry": "B", "area_percent_of_strongest": 1, "kinetic_energy_and_motion": "O 50%, Ba 23%"}, {"frequency_cm-1": 190, "symmetry": "A", "area_percent_of_strongest": 3, "kinetic_energy_and_motion": "O 69%, Si 20%"}, {"frequency_cm-1": 196, "symmetry": "B", "area_percent_of_strongest": "<1", "kinetic_energy_and_motion": "O 72%, Si 20%"}, {"frequency_cm-1": 198, "symmetry": "A", "area_percent_of_strongest": 3, "kinetic_energy_and_motion": "O 49%, Si 17%, Mg 16%"}, {"frequency_cm-1": 201, "symmetry": "A", "area_percent_of_strongest": 3, "kinetic_energy_and_motion": "O 55%, Si 17%"}, {"frequency_cm-1": 206, "symmetry": "B", "area_percent_of_strongest": 3, "kinetic_energy_and_motion": "Sr 46%, O 39%"}, {"frequency_cm-1": 208, "symmetry": "A", "area_percent_of_strongest": 2, "kinetic_energy_and_motion": "O 59%, Mg 24%"}, {"frequency_cm-1": 221, "symmetry": "B", "area_percent_of_strongest": 7, "kinetic_energy_and_motion": "O 72%, Mg 17%"}, {"frequency_cm-1": 224, "symmetry": "A", "area_percent_of_strongest": 8, "kinetic_energy_and_motion": "O 76%, Mg 15%"}, {"frequency_cm-1": 239, "symmetry": "A", "area_percent_of_strongest": 4, "kinetic_energy_and_motion": "O 82%; bends Si₂O₇ groups"}, {"frequency_cm-1": 250, "symmetry": "B", "area_percent_of_strongest": "<1", "kinetic_energy_and_motion": "O 99%; bends Si₂O₇ groups"}, {"frequency_cm-1": 255, "symmetry": "B", "area_percent_of_strongest": 4, "kinetic_energy_and_motion": "O 76%; bends Si₂O₇ groups"}, {"frequency_cm-1": 283, "symmetry": "A", "area_percent_of_strongest": 1, "kinetic_energy_and_motion": "O 96%; bends Si₂O₇ groups"}, {"frequency_cm-1": 291, "symmetry": "B", "area_percent_of_strongest": "<1", "kinetic_energy_and_motion": "Mg 48%, O 36%"}, {"frequency_cm-1": 301, "symmetry": "A", "area_percent_of_strongest": "<1", "kinetic_energy_and_motion": "O 93%; bends Si₂O₇ groups"}, {"frequency_cm-1": 316, "symmetry": "B", "area_percent_of_strongest": 35, "kinetic_energy_and_motion": "O 88%; bends Si₂O₇ groups"}, {"frequency_cm-1": 317, "symmetry": "A", "area_percent_of_strongest": 35, "kinetic_energy_and_motion": "O 89%; bends Si₂O₇ groups"}, {"frequency_cm-1": 347, "symmetry": "B", "area_percent_of_strongest": "<1", "kinetic_energy_and_motion": "O 53%, Mg 38%; bends Si₂O₇ groups"}, {"frequency_cm-1": 349, "symmetry": "A", "area_percent_of_strongest": 1, "kinetic_energy_and_motion": "O 52%, Mg 39%; bends Si₂O₇ groups"}, {"frequency_cm-1": 361, "symmetry": "B", "area_percent_of_strongest": "<1", "kinetic_energy_and_motion": "O 81%, Si 16%; bends Si₂O₇ groups"}, {"frequency_cm-1": 380, "symmetry": "A", "area_percent_of_strongest": "<1", "kinetic_energy_and_motion": "O 58%, Mg 39%"}, {"frequency_cm-1": 380, "symmetry": "B", "area_percent_of_strongest": "<1", "kinetic_energy_and_motion": "O 58%, Mg 38%"}, {"frequency_cm-1": 425, "symmetry": "B", "area_percent_of_strongest": "<1", "kinetic_energy_and_motion": "O 67%, Si 32%; bends Si₂O₇ groups"}, {"frequency_cm-1": 443, "symmetry": "A", "area_percent_of_strongest": 5, "kinetic_energy_and_motion": "O 74%, Si 23%; bends Si₂O₇ groups"}, {"frequency_cm-1": 450, "symmetry": "A", "area_percent_of_strongest": 2, "kinetic_energy_and_motion": "O 77%, Si 15%; bends Si₂O₇ groups"}, {"frequency_cm-1": 450, "symmetry": "B", "area_percent_of_strongest": "<1", "kinetic_energy_and_motion": "O 77%, Si 15%; bends Si₂O₇ groups"}, {"frequency_cm-1": 463, "symmetry": "B", "area_percent_of_strongest": 1, "kinetic_energy_and_motion": "O 91%; bends Si₂O₇ groups"}, {"frequency_cm-1": 463, "symmetry": "A", "area_percent_of_strongest": 4, "kinetic_energy_and_motion": "O 93%; bends Si₂O₇ groups"}, {"frequency_cm-1": 470, "symmetry": "A", "area_percent_of_strongest": 2, "kinetic_energy_and_motion": "O 54%, Mg 32%; bends Si₂O₇ groups"}, {"frequency_cm-1": 473, "symmetry": "B", "area_percent_of_strongest": "<1", "kinetic_energy_and_motion": "O 84%; bends Si₂O₇ groups"}, {"frequency_cm-1": 492, "symmetry": "B", "area_percent_of_strongest": "<1", "kinetic_energy_and_motion": "O 65%, Si 21%; bends Si₂O₇ groups"}, {"frequency_cm-1": 493, "symmetry": "A", "area_percent_of_strongest": "<1", "kinetic_energy_and_motion": "O 61%, Si 20%, Mg 20%; bends Si₂O₇ groups"}, {"frequency_cm-1": 550, "symmetry": "B", "area_percent_of_strongest": "<1", "kinetic_energy_and_motion": "O 61%, Mg 22%, Si 18%; bends Si₂O₇ groups"}, {"frequency_cm-1": 553, "symmetry": "A", "area_percent_of_strongest": "<1", "kinetic_energy_and_motion": "O 60%, Mg 22%, Si 17%; bends Si₂O₇ groups"}, {"frequency_cm-1": 573, "symmetry": "A", "area_percent_of_strongest": 5, "kinetic_energy_and_motion": "O 68%, Si 27%; bends Si₂O₇ groups"}, {"frequency_cm-1": 581, "symmetry": "B", "area_percent_of_strongest": "<1", "kinetic_energy_and_motion": "O 64%, Mg 21%; bends Si₂O₇ groups"}, {"frequency_cm-1": 584, "symmetry": "A", "area_percent_of_strongest": 3, "kinetic_energy_and_motion": "O 67%, Mg 17%, Si 16%; bends Si₂O₇ groups"}, {"frequency_cm-1": 593, "symmetry": "B", "area_percent_of_strongest": "<1", "kinetic_energy_and_motion": "O 73%, Si 15%; bends Si₂O₇ groups"}, {"frequency_cm-1": 640, "symmetry": "A", "area_percent_of_strongest": 55, "kinetic_energy_and_motion": "Si 52%, O 48%; stretches Si–O symmetrically"}, {"frequency_cm-1": 657, "symmetry": "B", "area_percent_of_strongest": "<1", "kinetic_energy_and_motion": "Si 53%, O 46%; stretches Si–O symmetrically"}, {"frequency_cm-1": 832, "symmetry": "A", "area_percent_of_strongest": "<1", "kinetic_energy_and_motion": "O 86%; stretches Si–O"}, {"frequency_cm-1": 832, "symmetry": "B", "area_percent_of_strongest": "<1", "kinetic_energy_and_motion": "O 86%; stretches Si–O"}, {"frequency_cm-1": 895, "symmetry": "A", "area_percent_of_strongest": 100, "kinetic_energy_and_motion": "O 79%, Si 21%; stretches Si–O symmetrically"}, {"frequency_cm-1": 896, "symmetry": "B", "area_percent_of_strongest": 1, "kinetic_energy_and_motion": "O 77%, Si 23%; stretches Si–O symmetrically"}, {"frequency_cm-1": 905, "symmetry": "A", "area_percent_of_strongest": 2, "kinetic_energy_and_motion": "O 58%, Si 42%; stretches Si–O antisymmetrically"}, {"frequency_cm-1": 914, "symmetry": "B", "area_percent_of_strongest": 1, "kinetic_energy_and_motion": "O 56%, Si 44%; stretches Si–O antisymmetrically"}, {"frequency_cm-1": 916, "symmetry": "A", "area_percent_of_strongest": 1, "kinetic_energy_and_motion": "O 57%, Si 43%; stretches Si–O antisymmetrically"}, {"frequency_cm-1": 962, "symmetry": "B", "area_percent_of_strongest": "<1", "kinetic_energy_and_motion": "O 62%, Si 38%; stretches Si–O antisymmetrically"}, {"frequency_cm-1": 963, "symmetry": "A", "area_percent_of_strongest": "<1", "kinetic_energy_and_motion": "O 61%, Si 39%; stretches Si–O antisymmetrically"}, {"frequency_cm-1": 972, "symmetry": "B", "area_percent_of_strongest": "<1", "kinetic_energy_and_motion": "O 58%, Si 42%; stretches Si–O antisymmetrically"}, {"frequency_cm-1": 981, "symmetry": "B", "area_percent_of_strongest": "<1", "kinetic_energy_and_motion": "O 53%, Si 47%; stretches Si–O antisymmetrically"}, {"frequency_cm-1": 982, "symmetry": "A", "area_percent_of_strongest": 11, "kinetic_energy_and_motion": "O 54%, Si 46%; stretches Si–O antisymmetrically"}, {"frequency_cm-1": 994, "symmetry": "A", "area_percent_of_strongest": "<1", "kinetic_energy_and_motion": "O 79%, Si 21%; stretches Si–O antisymmetrically"}, {"frequency_cm-1": 995, "symmetry": "B", "area_percent_of_strongest": "<1", "kinetic_energy_and_motion": "O 78%, Si 21%; stretches Si–O antisymmetrically"}], "optical_modes_by_where_symmetry_allows_them": {"Raman and infrared": "35A + 34B"}, "mean_electronic_permittivity": 2.77}, "ground_state": {"method": "r²SCAN", "program": "dft", "energy_above_hull_meV_per_atom": 1, "magnetic_order": "none"}, "notes_on_the_results": {"notes": ["In the vibration at 895 cm⁻¹, with the largest move of an atom taken as 0.1 Å, the first-order changes of length include −0.06 to +0.12 Å for Si–O (1.61 to 1.67 Å long, and changing most at 1.63), −0.07 to −0.05 Å for Mg–O (1.95 to 1.96 Å long), −0.04 to +0.01 Å for Sr–O (2.54 to 2.83 Å long, and changing most at 2.54) and −0.05 to +0.01 Å for Ba–O (2.68 to 2.92 Å long, and changing most at 2.68).", "For the three strongest lines, the sites with at least 15% of the kinetic energy are: O4 (18%) in the A line at 895 cm⁻¹; Si2 (26%), Si1 (26%) and O7 (19%) in the A line at 640 cm⁻¹; O1 (28%) and O2 (25%) in the A line at 317 cm⁻¹. An element's sites are numbered in the structure's order.", "Polar modes are given at their transverse frequencies, with only the Raman area that is scattered within about 15 cm⁻¹ of those. Their longitudinal and oblique waves scatter at other frequencies, up to 1064 cm⁻¹, and are left out of the lines, the total and the shares."]}, "run_times": {"this_property": ["r²SCAN DFPT Γ-point phonons, permittivity and Born charges with their ground state (24 atoms, 24 k-points, further k-points of its own for the field's response): 59 s on 16 vCPUs (AMD EPYC).", "r²SCAN DFPT Raman tensors and χ⁽²⁾ with their ground state (24 atoms, 12 k-points, 36-point k-mesh for the density and further k-points of its own for the field's response): 92 s on 16 vCPUs (AMD EPYC).", "Together these used 40 vCPU-minutes."]}}